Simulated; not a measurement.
{"formula": "Pd2Si", "space_group": "P-62m", "property": "dilute substitutional solute", "of": {"solute": "Cr"}, "method": {"name": "r²SCAN supercell, relaxed in a fixed cell and corrected for its strain", "program": "dft", "known_error": "In pure non-magnetic metals, plain r²SCAN missed 22 measured heats of solution by 0.13 eV on average and up to 0.5, 32 changes of volume by 0.6 Å³ and up to 3.8, with transition metals' the worst, and 18 bindings with a vacancy by 0.07 eV and up to 0.2, and all three heats at saturation were 0.3 to 0.7 eV too high; no compound was checked."}, "notes": ["One atom of Cr took the place of one of Pd or Si in a supercell of 54 atoms that repeats every 9.5 Å, and the atoms were relaxed in the fixed cell. Each of four unlike sites was calculated.", "An element's sites are numbered in the order in which the structure lists them."], "structure": {"cell": {"a": 6.463, "c": 3.51}, "sites": [["Pd", "3f", 0.3937, 0, 0], ["Pd", "3g", 0.7355, 0, 0.5], ["Si", "1a", 0, 0, 0], ["Si", "2d", "1/3", "2/3", 0.5]], "relaxed_in": "r²SCAN", "starting_structure": "a measured one from the Crystallography Open Database"}, "values": {"replaces": "Pd", "site": ["Pd", "3f", 0.3937, 0, 0], "heat_of_solution_from_its_element_eV": -0.14, "chemical_potential_of_the_replaced_atom_for_that_heat_from_its_element_eV": -1.02, "heat_of_solution_at_saturation_eV": 0.16, "change_of_volume_Å3_per_solute_atom": 1.7, "solute_moment_μB": 3.6}, "ground_state": {"method": "r²SCAN", "program": "dft", "energy_above_hull_meV_per_atom": 0, "magnetic_order": "none"}, "notes_on_the_results": {"notes": ["Its heat of solution on Pd1 is −0.14 eV, counted from antiferromagnetic bcc Cr (space group Im-3m), so dissolving it gives off heat. That is for the growth of the host that favours the solute most, with a chemical potential, counted from the element at 0 K, of −1.02 eV for Pd, in equilibrium with elemental Si. The heat would be 0.50 eV on Pd2, 0.63 eV on Si2 and 2.08 eV on Si1, in the growth that favours each. So those differences needn't be site preferences. The Cr prefers the site of Pd1 to that of Si2 by 2.05 eV where the host is grown poorest in Pd, and the site of Pd1 to that of Si2 by 0.12 eV where it is poorest in Si. At saturation the heat on Pd1 is 0.16 eV, with chemical potentials, counted from the elements at 0 K, of −0.05 eV for Cr and −0.78 eV for Pd, in equilibrium with solid Cr₅Si₃ (structure by analogy) and solid Cr₃Si from the Materials Project. That heat depends on how stable solid Cr₅Si₃ really is, for which only a predicted structure was used. The higher the heat at saturation, the less dissolves. r²SCAN puts the magnetic metal Cr too low in energy beside many of its compounds, so a heat that is counted from it may be some tenths of an eV too high, above all where the solute loses its moment.", "With the Cr on Pd1, relaxing moves the nearest atoms: 5 Si by 0.10 Å outwards on average; 6 Pd by between 0.06 Å inwards and 0.05 Å outwards. The Cr ends 0.08 Å off the site, and as nearest neighbours has 5 Si at 2.69 to 2.75 Å and 6 Pd at 2.79 to 2.86 Å. By the cell's stress and the host's bulk modulus, each atom of Cr would swell the crystal by 1.7 Å³, or 12% of a mean atom's volume. The Cr has a moment of 3.62 μB. A real solute's may fluctuate or be screened, which this calculation can't show, and its size and heat depend on it. The cell has a net moment of 4.40 μB, along the solute's.", "On Pd2 the Cr would change the volume by +1.9 Å³, has a moment of 3.31 μB, and has 4 Si at 2.51 Å and 8 Pd at 2.78 to 2.92 Å. On Si2 it would change the volume by +7.6 Å³, has a moment of 3.46 μB, and has 9 Pd at 2.54 to 2.91 Å and 2 Si at 2.83 to 2.97 Å. On Si1 it would change the volume by +5.8 Å³, has a moment of 3.21 μB, and has 9 Pd at 2.54 to 2.60 Å.", "No site between the atoms was calculated. Each cell was relaxed again after the Cr had been pushed 0.3 Å off its place, so that no symmetry could hold it. That gained no more than 0.02 eV. A lower form may still have been missed. Zero-point motion and the entropy of vibrations are left out."]}, "run_times": {"this_property": ["Choice of a supercell: 2 s on 16 vCPUs (AMD EPYC).", "r²SCAN single point, 3 runs (9 atoms, 1,458 k-points): 24 to 33 s each on 4 vCPUs, summing to 87 s.", "r²SCAN single point, 8 runs (54 atoms, spin-polarised): from 60 s (3×3×3 k-mesh) to 6.5 min (243 k-points) on 16 vCPUs (AMD EPYC), summing to 29 min.", "r²SCAN relaxation in a fixed cell, 16 runs (54 atoms, 3×3×3 k-mesh): from 32 s (4 steps) to 5.6 min (spin-polarised, 6 steps) on 16 vCPUs (AMD EPYC), summing to 35 min.", "Together these used 17 vCPU-hours.", "Its runs, timed or not, include those on the perfect crystal, but not any shared ones behind its elements' energies and its competing phases."]}}